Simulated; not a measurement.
{"formula": "Sc6CuAs2", "space_group": "P-62m", "property": "orbital make-up of the electronic states", "method": {"name": "r²SCAN, with Löwdin's projections of the states", "program": "our DFT code", "known_error": "In our tests on 61 crystals, our DFT code and VASP agreed within 0.05 eV on a centre and 1 point on a share nine times in ten, but another choice of orbitals often changes a share by 10 to 60% of itself, and typically moves a centre by 0.1 eV, or by 0.3 for an early metal's d and 0.7 for a metal's p."}, "notes": ["Our DFT code projects the states on free atoms' orbitals, made orthogonal by Löwdin's method, and our own script averages over energy, so counts and shares are approximate.", "A shell's centre is the mean energy of the middle 80% of its filled states, over all its element's atoms, and its marks are the means around their 10% and 90% points. Its count includes its share of the bonds, so a formally empty shell has one too.", "Energies are from the Fermi level, and states are counted down to −12 eV, or −17 for Sc 3d, As 4s and As 4p. A shell may have gaps between its marks, so its centre is a mean and needn't be a level. Weight in a distant band can pull a mark far out, and the centre too.", "Densities of states are of both spins, and are converged to about 5%, except beside narrow peaks and in dips. Those at the Fermi level are averaged over about 0.1 eV, so beside a steep edge they take in its tail.", "The rest of the states lies in shells that aren't named, such as most elements' outer s, or in no orbital, as between the atoms. Most metals' empty p shells aren't projected on, so their neighbours' counts and shares take in part of that weight.", "The d shell of Sc is wide enough to take in part of the neighbours' states, so its weight in the filled states and at the Fermi level can be too high.", "The remaining notes are on the crystal's structure and ground state.", "r²SCAN can give a metal moments that are too large, or that the real one lacks, and can choose the wrong order."], "values": {"filled_shells": {"Sc 3d": {"electrons_per_atom": 1.9, "centre_eV": -1.69, "lower_mark_eV": -4.6, "upper_mark_eV": -0.3}, "Cu 3d": {"electrons_per_atom": 9.6, "centre_eV": -3.57, "lower_mark_eV": -3.9, "upper_mark_eV": -3.3}, "As 4s": {"electrons_per_atom": 1.6, "centre_eV": -11.64, "lower_mark_eV": -12.0, "upper_mark_eV": -10.1}, "As 4p": {"electrons_per_atom": 4.1, "centre_eV": -3.7, "lower_mark_eV": -5.0, "upper_mark_eV": -2.1}}, "states_at_the_fermi_level_per_eV_per_atom": 0.53, "mean_states_per_eV_per_atom_in_ranges_from_the_fermi_level": {"−1.5 to 0 eV": 0.67, "−0.3 to 0 eV": 0.56, "0 to 0.3 eV": 0.77, "0 to 1.5 eV": 0.93}, "shares_at_the_fermi_level_percent": {"Sc 3d": 86, "As 4p": 2, "Cu 3d": 2, "the rest": 9}, "states_at_the_fermi_level_per_eV_per_atom_of_its_element": {"Sc 3d": 0.69, "Cu 3d": 0.097, "As 4s": 0.007, "As 4p": 0.052}}, "structure": {"cell": {"a": 7.349, "c": 3.873}, "sites": [["Sc", "3f", 0.4112, 0, 0], ["Sc", "3g", 0.7518, 0, 0.5], ["Cu", "1a", 0, 0, 0], ["As", "2d", "1/3", "2/3", 0.5]], "relaxed_in": "r²SCAN", "starting_structure": "a calculated one from the Alexandria database"}, "ground_state": {"method": "r²SCAN", "program": "our DFT code", "energy_above_hull_meV_per_atom": 23, "magnetic_order": "ferromagnetic"}, "notes_on_the_results": {"notes": ["Within 1.5 eV of the Fermi level the density of states, per eV and atom and averaged over about 0.1 eV, is highest (1.19) at +0.55 eV. Within 1.5 eV of the Fermi level it is lowest (0.45) at −1.35 eV."]}, "run_times": {"this_property": ["Our DFT code, r²SCAN single point with density of states (9 atoms, 324 k-points, 2,057-point k-mesh for the density of states, spin-polarised): 54 s on 16 vCPUs (AMD EPYC)."]}}